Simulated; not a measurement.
{"formula": "La2Cu2O2SeS", "space_group": "P4mm", "property": "second-order optical susceptibility", "method": {"name": "r²SCAN perturbation theory to third order, for the electrons at low frequency with the ions held", "program": "The DFT code, with our own scripts for the figures over directions", "known_error": "In our tests on 17 crystals with gaps over 1.5 eV in r²SCAN, a main entry was typically 15% from the one measured with infrared light and at worst 3 times it, in NaNO₂, and small entries were far rougher."}, "notes": ["The response has local fields but no excitons, and keeps r²SCAN's own gap, which is about 1.9 eV on its k-mesh, though a mesh can miss the band edges.", "d is half of χ⁽²⁾, in Voigt's notation with x, y and z along a, b and c. Symmetry, and Kleinman's at low frequency, gives the entries that aren't listed, and all change sign in the inverted crystal.", "A powder's d is Kurtz and Perry's root mean square over orientations, which ignores phase matching. The largest d is a size, without its sign.", "Miller's ratio is the powder's d over the cube of the mean linear susceptibility.", "Copper's filled 3d levels lie too high in r²SCAN, which often makes the gap far too narrow, so the electrons' response may be several times too large.", "The remaining notes are on the crystal's structure and ground state.", "r²SCAN binds monovalent Cu in oxides too weakly against divalent Cu and the metal, by about 0.1 eV for each Cu atom in our test against measurement. So it makes Cu₂O unstable against CuO and Cu, though the real one is stable.", "r²SCAN puts Cu's and Ag's filled d levels too high, so such a compound's gap is typically 0.6 to 1.1 eV too narrow, and can close."], "values": {"powder_d_pm_per_V": 1.27, "largest_d_with_pump_and_harmonic_polarised_alike_pm_per_V": 1.52, "light_polarised_for_that_d": "at θ = 49° from z, at any φ", "d_pm_per_V": {"d31": -1.15, "d33": -0.8}, "refractive_indices_for_light_polarised": {"across c": 2.69, "along c": 2.489}, "miller_ratio_pm_per_V": 0.006}, "structure": {"cell": {"a": 4.017, "c": 8.691}, "sites": [["La", "1a", 0, 0, 0], ["La", "1b", 0.5, 0.5, 0.2883], ["Cu", "2c", 0.5, 0, 0.6621], ["O", "2c", 0.5, 0, 0.1439], ["Se", "1a", 0, 0, 0.485], ["S", "1b", 0.5, 0.5, 0.8097]], "relaxed_in": "r²SCAN", "starting_structure": "a calculated one from the Materials Project"}, "ground_state": {"method": "r²SCAN", "program": "dft", "energy_above_hull_meV_per_atom": 1, "magnetic_order": "none"}, "run_times": {"this_property": ["r²SCAN DFPT Raman tensors and χ⁽²⁾ with their ground state (8 atoms, 108 k-points, 500-point k-mesh for the density and further k-points of its own for the field's response): 93 s on 16 vCPUs (AMD EPYC)."]}}